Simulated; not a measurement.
{"formula": "NiGaCrO4", "space_group": "Imma", "property": "electric field gradients and quadrupole couplings", "method": {"name": "r²SCAN+U (U = 2.4 eV on Ni and 1 eV on Cr)", "program": "our DFT code", "known_error": "In our tests on 74 crystals, none a known magnet or with a U, 83 quadrupole couplings lay typically 10% from the measured ones, but small ones can be far off, and in four salts with nearly degenerate d orbitals Fe's Mössbauer splittings were mostly 1.6 to 3 times too large."}, "notes": ["The gradients are for atoms at rest. Vzz is the tensor's principal value of largest size. A coupling is the size of eQVzz/h, for the isotope's tabulated quadrupole moment Q (Stone, IAEA, INDC(NDS)-0833, 2021). A site's number counts its element's sites in the structure's order.", "The gradient at Ni is less sure than the known error says. In our repeats of gradients over 0.3 × 10²¹ V/m² that passed our other checks, our DFT code's and VASP's sizes differed by over a quarter at 17 of 48 sites of Ni and 12 of 44 of Ir, against 4% of all others.", "The gradients are those of the magnetic state, whose order, uneven filling of the orbitals or slight distortion can give a site a gradient or an asymmetry that the structure's symmetry forbids. Where it makes a site's atoms differ, the largest is given. An NQR line leaves out the hyperfine field of that order, which would split it.", "The remaining notes are on the crystal's structure and ground state.", "In our tests on oxides, the gap in r²SCAN with a U missed measured ones by 0.5 eV on average, and was about as often too wide as too narrow.", "r²SCAN+U can choose the wrong magnetic order, or give one to a crystal that really has none."], "caution": "Some of these results are doubtful; see the notes after them.", "structure": {"cell": {"a": 5.81, "b": 5.868, "c": 8.302}, "sites": [["Ni", "4c", 0.25, 0.25, 0.25], ["Ga", "4e", 0, 0.25, 0.6323], ["Cr", "4a", 0, 0, 0], ["O", "8h", 0, 0.0069, 0.2386], ["O", "8i", 0.2362, 0.25, -0.0003]], "relaxed_in": "r²SCAN+U (U = 2.4 eV on Ni and 1 eV on Cr)", "starting_structure": "a calculated one from the Alexandria database"}, "values": {"sites": {"Ni": {"Vzz_1e21_V_per_m2": 2.66, "asymmetry": 0.04, "isotope": "61Ni", "quadrupole_coupling_size_MHz": 10.4, "highest_NQR_line_MHz": 5.22}, "Ga": {"Vzz_1e21_V_per_m2": 1.56, "asymmetry": 0.84, "Vzz_axis": "along a", "isotope": "69Ga", "quadrupole_coupling_size_MHz": 6.47, "highest_NQR_line_MHz": 3.59}, "Cr": {"Vzz_1e21_V_per_m2": -2.23, "asymmetry": 0.19, "isotope": "53Cr", "quadrupole_coupling_size_MHz": 8.08, "highest_NQR_line_MHz": 4.07}, "O1": {"Vzz_1e21_V_per_m2": 6.43, "asymmetry": 0.33, "isotope": "17O", "quadrupole_coupling_size_MHz": 3.98, "highest_NQR_line_MHz": 1.17}, "O2": {"Vzz_1e21_V_per_m2": 5.81, "asymmetry": 0.45, "isotope": "17O", "quadrupole_coupling_size_MHz": 3.6, "highest_NQR_line_MHz": 1.04}}}, "ground_state": {"method": "r²SCAN+U", "program": "our DFT code", "energy_above_hull_meV_per_atom": 5, "magnetic_order": "antiferromagnetic"}, "notes_on_the_results": {"notes": ["By Löwdin's projections, Ga's p orbital along the axis of Vzz holds 0.43 electrons, and the two across it 0.43 each on average. These counts move charge from anions to cations, so they compare only between sites with like neighbours, and to about 0.03 electron. In our tests an imbalance of under 0.2 electron followed the gradient poorly.", "Where the asymmetry is near 1, Vzz's sign and axis say little.", "The remaining notes are on the crystal's structure and ground state.", "The crystal lies 5 meV per atom above another structure of this formula, one from OQMD in space group P4_122."]}, "run_times": {"this_property": ["Our DFT code, r²SCAN+U single point with electric field gradients (28 atoms, 150 k-points, spin-polarised): 1.7 min on 16 vCPUs (AMD EPYC).", "Our DFT code, r²SCAN+U single point (28 atoms, 150 k-points, spin-polarised): 1.8 min on 16 vCPUs (AMD EPYC).", "Together these used 57 vCPU-minutes."]}}